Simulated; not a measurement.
{"material": "HfO2 with Al on 3.12% of the cation sites and Ta on 3.12% of the cation sites, stress-free", "wanted": "its permittivity, stiffness and piezoelectric constants", "series": ["Fluorite oxides with 1 Al on cation sites and 1 Ta on cation sites, in a cell of 32 formula units, stress-free: the host changes", "HfO2 with 1 Al on cation sites and 1 X on cation sites, in a cell of 32 formula units, stress-free: the element X changes", "HfO2 with 1 X on cation sites and 1 Ta on cation sites, in a cell of 32 formula units, stress-free: the element X changes", "HfO2 with n Al on cation sites and n Ta on cation sites, in a cell of 32 formula units, stress-free: the number n changes"], "method": "Plane-wave PAW DFT in our DFT code, at 0 K, in a neutral periodic cell of 32 formula units, Hf30AlTaO64, with a smooth cutoff centred at 570 eV (510 in HSE06). Structures were searched with the learned potential PET-MAD, and relaxed on the forces of r²SCAN+rVV10. The cations are in one fixed quasi-random arrangement. The search for the tetragonal phase leans against forms in which Hf and Zr lose their eighth bond, so such a form can lie lower. The cell's edges are relaxed and its angles held, but for the monoclinic one. Values in r²SCAN, PBEsol, LDA and HSE06 are each relaxed again in that functional, on its own lattice. Gaps are between the last filled and the first empty level on four k-points that include Γ, after a search for lower electronic states. Optical permittivities and Born charges are by perturbation theory, on k-points that our DFT code refines. The ions' harmonic response, the stiffness and the Berry phases are by finite differences on the k-point (¼, ¼, ¼), and in HSE06 on those four points.", "definitions": "Permittivities are relative and at fixed strain, stiffnesses are at fixed field, and piezoelectric constants are the proper ones. All are those of one domain, with no part from moving walls, hopping defects or a change of phase. Axes 1, 2 and 3 are x, y and z, which lie along or near each cell's a, b and c. In the polar phase a is the long axis, and c points along the polarisation as counted from the fluorite structure. The tetragonal phase has a cell like the fluorite's, and its fourfold axis is that of its largest shift, which is usually a. d33f is along c, with the plane across it clamped. A mean is a third of the trace. The effective polar frequency is that at which one vibration with all the Born charges' strength would give the ions' part of the permittivity. The shifts are means along axis 3, for a field or a strain along it, and linearity is tested only there. Coordinations are Hoppe's effective ones.", "known_errors": ["Mean errors of r²SCAN+rVV10 against measurements at room temperature, with marks that were set beforehand: monoclinic and polar fluorites' static permittivity, 17% on 4 values (mark 25%); bulk yttria-stabilised zirconia's static permittivity, 21% on 4 values (mark 20%) and 44% on 1 change with doping, which misses; doped tetragonal and cubic films' static permittivity, 41% on 6 values (mark 25%), which misses; yttria-stabilised zirconia's optical permittivity, 9% on 1 value (mark 10%).", "For HfO2 and its alloys alone, the sizes were off by these amounts: static permittivity −31 to +145% (8 values).", "For ZrO2 and its alloys alone, the sizes were off by these amounts: static permittivity −11 to +27% (6 values); optical permittivity +9% (1 value).", "Laboratories differ by up to about half on these permittivities. Stiffnesses, piezoelectric constants, strained films and uncompensated vacancies weren't checked against measurements.", "Against denser k-meshes, in one or two doped cells, the semilocal permittivities, stiffnesses and e33 moved by 0.2% at most, and the shears' e by under 2%, but the one k-point splits tetragonal HfO2's two equal principal values by up to 6%.", "In 16 polar cells VASP, along our DFT code's patterns of shifts, differed on average by 2.9% in the ions' part of ε33, 3.7% in e33 and 0.6% in C33.", "In 3 doped hafnias, the standard deviation between two or three quasi-random arrangements was 0 to 2% in the monoclinic phase's mean static permittivity, 1 to 5% in the polar one's, 18 to 39% in the tetragonal one's and 7 to 43% in e33.", "In 5 doped zirconias, the standard deviation between two or three quasi-random arrangements was 0 to 1% in the monoclinic phase's mean static permittivity, 1 to 10% in the polar one's, 2 to 7% in the tetragonal one's and 3 to 32% in e33."], "doubts": ["Some of these results are doubtful; see the notes after them."], "phases": {"polar orthorhombic (Pca2₁)": {"mean_static_permittivity": {"r²SCAN+rVV10": 21.5, "r²SCAN": 22.3, "PBEsol": 22.8, "LDA": 21.5, "HSE06": 21.5}, "static_permittivity_11_22_33": {"r²SCAN+rVV10": [18.9, 23.3, 22.2], "r²SCAN": [19.3, 24.4, 23.2], "PBEsol": [20.1, 25.2, 23.1], "LDA": [19.1, 23.8, 21.6], "HSE06": [18.6, 23.4, 22.6]}, "mean_optical_permittivity": {"r²SCAN+rVV10": 4.73, "r²SCAN": 4.7, "PBEsol": 5.14, "LDA": 5.16, "HSE06": 4.42}, "e33_C_per_m2": {"r²SCAN+rVV10": -1.48, "r²SCAN": -1.4, "PBEsol": -1.42, "LDA": -1.53, "HSE06": -1.43}, "e31_C_per_m2": {"r²SCAN+rVV10": -1.97, "r²SCAN": -2.32, "PBEsol": -1.9, "LDA": -1.55, "HSE06": -2.35}, "e32_C_per_m2": {"r²SCAN+rVV10": -1.58, "r²SCAN": -1.59, "PBEsol": -1.51, "LDA": -1.45, "HSE06": -1.54}, "e15_C_per_m2": {"r²SCAN+rVV10": -0.32, "r²SCAN": -0.4, "PBEsol": -0.31, "LDA": -0.23, "HSE06": -0.42}, "e24_C_per_m2": {"r²SCAN+rVV10": 0.63, "r²SCAN": 0.65, "PBEsol": 0.69, "LDA": 0.71, "HSE06": 0.56}, "d33_pm_per_V": {"r²SCAN+rVV10": -2.0, "r²SCAN": -1.6, "PBEsol": -2.0, "LDA": -2.5, "HSE06": -1.7}, "d31_pm_per_V": {"r²SCAN+rVV10": -3.9, "r²SCAN": -5.5, "PBEsol": -3.9, "LDA": -2.3, "HSE06": -5.9}, "d32_pm_per_V": {"r²SCAN+rVV10": -1.8, "r²SCAN": -1.6, "PBEsol": -1.8, "LDA": -1.8, "HSE06": -1.3}, "d15_pm_per_V": {"r²SCAN+rVV10": -3.4, "r²SCAN": -4.6, "PBEsol": -3.6, "LDA": -2.4, "HSE06": -5.0}, "d24_pm_per_V": {"r²SCAN+rVV10": 6.7, "r²SCAN": 7.0, "PBEsol": 7.9, "LDA": 7.7, "HSE06": 5.9}, "d33f_pm_per_V": {"r²SCAN+rVV10": -3.64, "r²SCAN": -3.43, "PBEsol": -3.66, "LDA": -3.81, "HSE06": -3.47}, "C11_C22_C33_GPa": {"r²SCAN+rVV10": [383, 411, 407], "r²SCAN": [352, 408, 408], "PBEsol": [368, 392, 389], "LDA": [412, 413, 403], "HSE06": [344, 415, 412]}, "C23_C13_C12_GPa": {"r²SCAN+rVV10": [133, 110, 144], "r²SCAN": [131, 99, 132], "PBEsol": [129, 110, 141], "LDA": [138, 127, 162], "HSE06": [131, 95, 129]}, "C44_C55_C66_GPa": {"r²SCAN+rVV10": [95, 94, 133], "r²SCAN": [93, 86, 128], "PBEsol": [88, 87, 126], "LDA": [93, 97, 136], "HSE06": [95, 84, 127]}, "Hill_bulk_and_shear_moduli_GPa": {"r²SCAN+rVV10": [219, 117], "r²SCAN": [209, 113], "PBEsol": [212, 110], "LDA": [231, 117], "HSE06": [208, 113]}, "gap_eV": {"r²SCAN+rVV10": 4.14, "r²SCAN": 4.16, "PBEsol": 3.66, "LDA": 3.64, "HSE06": 5.36}, "lattice_constants_A": {"r²SCAN+rVV10": [5.229, 5.0, 5.032], "r²SCAN": [5.248, 5.012, 5.048], "PBEsol": [5.227, 5.001, 5.031], "LDA": [5.178, 4.961, 4.986], "HSE06": [5.247, 5.016, 5.05]}, "what_explains_them_in_r²SCAN+rVV10": {"volume_per_cation_site_A3": 32.9, "density_g_per_cm3": 10.39, "by_element": {"Al": {"coordination": 5.5, "bond_A": 1.968, "bader_charge_e": 2.6, "mean_born_charge_e": 3.5, "shift_against_O_pm_per_MV_per_cm": 0.41, "shift_against_O_pm_per_percent_of_strain": -0.78}, "Hf": {"coordination": 6.7, "bond_A": 2.128, "bader_charge_e": 2.73, "mean_born_charge_e": 5.2, "shift_against_O_pm_per_MV_per_cm": 0.71, "shift_against_O_pm_per_percent_of_strain": -1.06}, "Ta": {"coordination": 6.6, "bond_A": 2.043, "bader_charge_e": 3.04, "mean_born_charge_e": 6.21, "shift_against_O_pm_per_MV_per_cm": 0.71, "shift_against_O_pm_per_percent_of_strain": -1.03}, "O": {"coordination": 3.4, "bond_A": 2.119, "bader_charge_e": -1.37, "mean_born_charge_e": -2.59}}, "largest_shear_stress_that_the_held_shape_leaves_GPa": 0.9, "anions'_mean_polar_shift_A": 0.273, "effective_polar_frequency_per_cm": 308, "ions'_part_of_the_permittivity_33": {"linear": 17.6, "between fields of ±1 MV/cm": 17.6}, "with_the_ions_clamped": {"e33_C_per_m2": 0.61, "C33_GPa": 460}, "ions'_part_of_e33_C_per_m2": {"linear": -2.09, "between strains of ±0.5%": -2.09}}}, "tetragonal (P4₂/nmc)": {"mean_static_permittivity": {"r²SCAN+rVV10": 45.9, "r²SCAN": 30.3, "PBEsol": 29.5, "LDA": 59.4, "HSE06": 27.3}, "static_permittivity's_principal_values": {"r²SCAN+rVV10": [17.5, 55.8, 64.4], "r²SCAN": [17.3, 23.9, 49.6], "PBEsol": [18.5, 24.4, 45.7], "LDA": [18.7, 73.8, 85.8], "HSE06": [17.1, 21.3, 43.4]}, "mean_optical_permittivity": {"r²SCAN+rVV10": 4.71, "r²SCAN": 4.62, "PBEsol": 5.05, "LDA": 5.19, "HSE06": 4.35}, "gap_eV": {"r²SCAN+rVV10": 4.49, "r²SCAN": 4.51, "PBEsol": 3.95, "LDA": 3.92, "HSE06": 5.71}, "lattice_constants_A": {"r²SCAN+rVV10": [5.201, 5.04, 5.053], "r²SCAN": [5.245, 5.057, 5.087], "PBEsol": [5.211, 5.044, 5.076], "LDA": [5.106, 4.996, 4.998], "HSE06": [5.242, 5.061, 5.091]}, "share_of_Hf_and_Zr_with_eight_bonds_of_those_that_vacancies_allow": {"r²SCAN+rVV10": 0.67, "r²SCAN": 0.23, "PBEsol": 0.33, "LDA": 0.97, "HSE06": 0.13}, "no_value": {"r²SCAN+rVV10": "It's unstable against some strain, so nothing that rests on its stiffness is given."}, "what_explains_them_in_r²SCAN+rVV10": {"volume_per_cation_site_A3": 33.12, "density_g_per_cm3": 10.32, "by_element": {"Al": {"coordination": 4.0, "bond_A": 1.814, "bader_charge_e": 2.59, "mean_born_charge_e": 3.24, "shift_against_O_pm_per_MV_per_cm": 4.05}, "Hf": {"coordination": 6.4, "bond_A": 2.122, "bader_charge_e": 2.74, "mean_born_charge_e": 5.22, "shift_against_O_pm_per_MV_per_cm": 2.64}, "Ta": {"coordination": 5.4, "bond_A": 1.976, "bader_charge_e": 3.03, "mean_born_charge_e": 6.24, "shift_against_O_pm_per_MV_per_cm": 0.87}, "O": {"coordination": 3.1, "bond_A": 2.104, "bader_charge_e": -1.37, "mean_born_charge_e": -2.59}}, "largest_shear_stress_that_the_held_shape_leaves_GPa": 0.6, "anions'_mean_tetragonal_shift_along_a_b_c_A": [0.31, 0.01, 0.02], "effective_polar_frequency_per_cm": 195, "ions'_part_of_the_permittivity_33": {"linear": 56.9, "between fields of ±1 MV/cm": 60.7}}}, "monoclinic (P2₁/c)": {"mean_static_permittivity": {"r²SCAN+rVV10": 17.7, "r²SCAN": 18.1, "PBEsol": 18.6, "LDA": 17.8, "HSE06": 17.5}, "static_permittivity's_principal_values": {"r²SCAN+rVV10": [14.5, 18.4, 20.0], "r²SCAN": [14.9, 18.7, 20.5], "PBEsol": [15.3, 19.3, 21.2], "LDA": [14.5, 18.5, 20.3], "HSE06": [14.7, 18.0, 19.6]}, "mean_optical_permittivity": {"r²SCAN+rVV10": 4.58, "r²SCAN": 4.55, "PBEsol": 4.96, "LDA": 4.99, "HSE06": 4.27}, "Hill_bulk_and_shear_moduli_GPa": {"r²SCAN+rVV10": [197, 102]}, "gap_eV": {"r²SCAN+rVV10": 4.11, "r²SCAN": 4.1, "PBEsol": 3.6, "LDA": 3.6, "HSE06": 5.27}, "lattice_constants_A": {"r²SCAN+rVV10": [5.264, 5.078, 5.155], "r²SCAN": [5.295, 5.1, 5.154], "PBEsol": [5.269, 5.083, 5.151], "LDA": [5.213, 5.035, 5.117], "HSE06": [5.3, 5.111, 5.147]}, "what_explains_them_in_r²SCAN+rVV10": {"angles_deg": [90.0, 90.0, 99.1], "volume_per_cation_site_A3": 34.02, "density_g_per_cm3": 10.047, "by_element": {"Al": {"coordination": 5.6, "bond_A": 1.963, "bader_charge_e": 2.6, "mean_born_charge_e": 3.49, "shift_against_O_pm_per_MV_per_cm": 0.81}, "Hf": {"coordination": 6.7, "bond_A": 2.123, "bader_charge_e": 2.72, "mean_born_charge_e": 5.13, "shift_against_O_pm_per_MV_per_cm": 0.5}, "Ta": {"coordination": 6.5, "bond_A": 2.038, "bader_charge_e": 3.03, "mean_born_charge_e": 6.14, "shift_against_O_pm_per_MV_per_cm": 0.53}, "O": {"coordination": 3.4, "bond_A": 2.116, "bader_charge_e": -1.36, "mean_born_charge_e": -2.56}}, "largest_shear_stress_that_the_held_shape_leaves_GPa": 0.5, "effective_polar_frequency_per_cm": 344, "ions'_part_of_the_permittivity_33": {"linear": 13.7, "between fields of ±1 MV/cm": 13.8}}}}, "changes": {"from": "HfO2, stress-free", "the polar phase's mean static permittivity": {"r²SCAN+rVV10": 0.6, "r²SCAN": 0.7, "PBEsol": 0.5, "LDA": 0.4, "HSE06": 0.7, "methods_agree_on_the_sign": "yes"}, "the polar phase's e33, in C/m²": {"r²SCAN+rVV10": -0.08, "r²SCAN": -0.13, "PBEsol": -0.08, "LDA": -0.06, "HSE06": -0.13, "methods_agree_on_the_sign": "yes"}, "the polar phase's d33 with its plane clamped, in pm/V": {"r²SCAN+rVV10": -0.22, "r²SCAN": -0.33, "PBEsol": -0.24, "LDA": -0.17, "HSE06": -0.36, "methods_agree_on_the_sign": "yes"}, "the tetragonal phase's mean static permittivity": {"r²SCAN+rVV10": -33.7, "r²SCAN": -91.8, "PBEsol": -55.9, "LDA": 3.2, "HSE06": -54.0, "methods_agree_on_the_sign": "no"}, "the monoclinic phase's mean static permittivity": {"r²SCAN+rVV10": 0.4, "r²SCAN": 0.5, "PBEsol": 0.4, "LDA": 0.3, "HSE06": 0.5, "methods_agree_on_the_sign": "yes"}}, "r²SCAN+rVV10_structure_of_the_polar_phase": {"cell_A": [[10.459, 0.0, 0.0], [0.0, 10.0, 0.0], [0.0, 0.0, 10.065]], "fractional_positions": {"Al": "0.9710 0.0043 0.9838", "Hf": "0.9829 0.9898 0.5025; 0.0154 0.7647 0.7578; 0.0179 0.7625 0.2481; 0.9845 0.4903 0.0005; 0.9867 0.4927 0.4977; 0.0162 0.2573 0.7480; 0.0173 0.2512 0.2447; 0.7653 0.9918 0.7512; 0.7726 0.9917 0.2457; 0.7400 0.7615 0.0029; 0.7335 0.7600 0.5003; 0.7679 0.4905 0.2503; 0.7341 0.2562 0.0008; 0.7353 0.2584 0.4983; 0.4865 0.9898 0.0001; 0.4838 0.9912 0.5011; 0.5132 0.7583 0.7492; 0.5185 0.7576 0.2509; 0.4833 0.4909 0.0025; 0.4828 0.4926 0.4993; 0.5153 0.2591 0.7510; 0.5167 0.2584 0.2510; 0.2641 0.9910 0.7545; 0.2687 0.9885 0.2516; 0.2337 0.7601 0.0031; 0.2311 0.7581 0.5030; 0.2653 0.4913 0.7516; 0.2646 0.4895 0.2498; 0.2308 0.2509 0.9997; 0.2339 0.2574 0.4993", "Ta": "0.7672 0.4921 0.7500", "O": "0.8658 0.8587 0.8751; 0.8812 0.8537 0.6259; 0.8673 0.8540 0.3740; 0.8938 0.8625 0.1193; 0.9287 0.5880 0.8165; 0.8125 0.5868 0.5764; 0.9333 0.5904 0.3211; 0.8183 0.5904 0.0709; 0.8602 0.3604 0.8701; 0.8831 0.3588 0.6260; 0.8675 0.3542 0.3740; 0.8841 0.3531 0.1219; 0.9328 0.0918 0.8213; 0.8157 0.0903 0.5715; 0.9348 0.0887 0.3236; 0.8207 0.0880 0.0627; 0.6170 0.8887 0.8747; 0.6321 0.8960 0.6256; 0.6185 0.8950 0.3754; 0.6389 0.8937 0.1251; 0.6878 0.6526 0.8136; 0.5647 0.6624 0.5679; 0.6849 0.6586 0.3211; 0.5698 0.6598 0.0677; 0.6199 0.4001 0.8724; 0.6388 0.3988 0.6288; 0.6169 0.3945 0.3770; 0.6338 0.3943 0.1251; 0.6818 0.1605 0.8202; 0.5657 0.1640 0.5681; 0.6875 0.1613 0.3162; 0.5678 0.1598 0.0693; 0.3652 0.8549 0.8762; 0.3815 0.8547 0.6274; 0.3679 0.8523 0.3771; 0.3919 0.8551 0.1252; 0.4335 0.5896 0.8206; 0.3163 0.5898 0.5716; 0.4342 0.5876 0.3184; 0.3170 0.5889 0.0712; 0.3666 0.3540 0.8764; 0.3847 0.3560 0.6257; 0.3664 0.3550 0.3759; 0.3833 0.3525 0.1258; 0.4349 0.0884 0.8188; 0.3150 0.0878 0.5699; 0.4372 0.0888 0.3209; 0.3188 0.0862 0.0687; 0.1079 0.9029 0.8904; 0.1305 0.8953 0.6329; 0.1172 0.8954 0.3817; 0.1491 0.8782 0.1394; 0.1807 0.6627 0.8203; 0.0634 0.6617 0.5732; 0.1824 0.6557 0.3263; 0.0674 0.6547 0.0709; 0.1139 0.3946 0.8734; 0.1348 0.3955 0.6233; 0.1153 0.3912 0.3728; 0.1333 0.3883 0.1226; 0.1856 0.1640 0.8146; 0.0650 0.1610 0.5687; 0.1858 0.1594 0.3176; 0.0645 0.1444 0.0645"}}, "notes_on_the_results": {"doubts": ["In r²SCAN+rVV10, r²SCAN, PBEsol and HSE06 the tetragonal cell has distorted with the cell's own period, and only 13 to 67% of the Hf and Zr that could have eight bonds keep them. That can halve its permittivity. The other methods are in a less distorted form.", "In r²SCAN+rVV10 the tetragonal cell would deform if it were wholly free, so its permittivity is only that of a held cell. The other methods weren't tested for that.", "The methods disagree widely on the tetragonal phase's mean static permittivity: from 27.3 to 59.4."]}, "run_times": ["one phase's search with PET-MAD, and its r²SCAN+rVV10 relaxations in our DFT code, 6 runs (96 atoms): 182 to 1,244 s each on 8 vCPUs (AMD EPYC).", "r²SCAN+rVV10 relaxations and responses to fields and strains, for 3 phases, in our DFT code (96 atoms): 4,491 s on 16 vCPUs (AMD EPYC).", "the phases relaxed again in r²SCAN, in our DFT code, with steps from PET-MAD (96 atoms): 287 s on 8 vCPUs (AMD EPYC).", "r²SCAN relaxations and responses to fields and strains, for 3 phases, in our DFT code (96 atoms): 1,918 s on 16 vCPUs (AMD EPYC).", "the phases relaxed again in PBEsol, in our DFT code, with steps from PET-MAD (96 atoms): 129 s on 8 vCPUs (AMD EPYC).", "PBEsol relaxations and responses to fields and strains, for 3 phases, in our DFT code (96 atoms): 1,914 s on 16 vCPUs (AMD EPYC).", "the phases relaxed again in LDA, in our DFT code, with steps from PET-MAD (96 atoms): 381 s on 8 vCPUs (AMD EPYC).", "LDA relaxations and responses to fields and strains, for 3 phases, in our DFT code (96 atoms): 1,470 s on 16 vCPUs (AMD EPYC).", "HSE06 relaxations and responses to fields and strains, for 3 phases, in our DFT code (96 atoms): 482 s on one H200."]}